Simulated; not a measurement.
{"formula": "ScPd4Ag3", "space_group": "I4/mmm", "property": "relaxed structure and formation energy", "method": {"name": "r²SCAN", "program": "dft", "known_error": "On alloys and other crystals with few anions or none in our tests, it missed measured formation enthalpies by 0.05 eV per atom and volumes by 1.5% on average. Its competing phases and elements may have used any of our builds. Put on one zero, their energies agreed within 0.13 meV per atom in nine of ten, but about one magnetic run in fifty ended in another state."}, "notes": ["A learned potential took the relaxation's first steps, and DFT finished it. No distortion of lower symmetry was looked for, except any that an order of spins or orbitals brings, so the crystal may be unstable against one.", "The hull is built from a list of measured and predicted phases of these elements, in the same method. Most of those were relaxed by a learned potential and then loosely by DFT, which in a few left the potential's cell as it was.", "In our tests the cohesive energies of 22 transition metals missed by 0.4 eV per atom on average, and a compound carries its elements' errors in proportion.", "The states at the Fermi level are averaged over about 0.1 eV.", "A label such as Ag1 counts that element's sites, in the structure's order.", "The formation energy is relative to hcp Sc (ferromagnetic in r²SCAN, unlike the real metal; the moments lower that metal by about 40 meV per Sc atom), fcc Pd (ferromagnetic in r²SCAN, unlike the real metal; the moments lower that metal by about 10 meV per Pd atom) and fcc Ag.", "Our list of phases has no other structure of this formula, so none was compared."], "structure": {"cell": {"a": 4.167, "c": 14.94}, "sites": [["Sc", "2a", 0, 0, 0], ["Pd", "8g", 0, 0.5, 0.1222], ["Ag", "2b", 0, 0, 0.5], ["Ag", "4e", 0, 0, 0.2514]], "relaxed_in": "r²SCAN", "before_relaxation": {"source": "a calculated one from the Alexandria database", "space_group": "I4/mmm", "cell": {"a": 4.192, "c": 15.207}, "sites": [["Sc", "2a", 0, 0, 0], ["Pd", "8g", 0, 0.5, 0.122], ["Ag", "2b", 0, 0, 0.5], ["Ag", "4e", 0, 0, 0.2512]]}}, "values": {"formation_energy_eV_per_atom": -0.409, "energy_above_hull_meV_per_atom": 62, "cohesive_energy_eV_per_atom": 4.04, "band_gap_eV": 0.0, "states_at_fermi_level_per_eV_per_atom": 0.36, "unenhanced_sommerfeld_coefficient_mJ_per_K2_per_mol_of_atoms": 0.85, "density_g_per_cm3": 10.17, "volume_Å3_per_atom": 16.22, "magnetic_order": "none", "dimensions_of_bonding": 3, "is_polar": false, "nearest_neighbours_Å": {"Pd–Ag": 2.77, "Sc–Pd": 2.77}, "neighbours": {"Sc": "8 Pd at 2.77 Å and 4 Ag at 2.95 Å [cuboctahedron]", "Pd": "2 Sc at 2.77 Å, 6 Ag (2 at 2.77, 2 at 2.81 and 2 at 2.84 Å) and 4 Pd at 2.95 Å [cuboctahedron]", "Ag1": "8 Pd at 2.77 Å and 4 Sc at 2.95 Å [cuboctahedron]", "Ag2": "8 Pd (4 at 2.81 and 4 at 2.84 Å) and 4 Ag at 2.95 Å [cuboctahedron]"}, "lowest_mixture_of_other_formulas": [{"formula": "PdAg3", "space_group": "P4/mmm", "share_of_atoms": 0.5, "formation_energy_eV_per_atom": -0.075, "structure_is_by_analogy": true}, {"formula": "ScPd3", "space_group": "Pm-3m", "share_of_atoms": 0.5, "formation_energy_eV_per_atom": -0.867, "structure_is_from": "the Materials Project"}], "energy_above_that_mixture_meV_per_atom": 62}, "notes_on_the_results": {"notes": ["No lower state came from starting with parallel spins."]}, "run_times": {"relaxation_and_ground_state": ["The learned potential PET-MAD, first guess at the structure, which DFT may not use (8 atoms): 10 s on 4 vCPUs (AMD EPYC).", "r²SCAN single point, 5 runs (8 atoms): from 4 s (64 k-points, spin-polarised) to 17 s (800 k-points) on 4 vCPUs (AMD EPYC), summing to 48 s.", "r²SCAN relaxation (8 atoms, 400 k-points, 5 steps): 16 s on 4 vCPUs (AMD EPYC).", "r²SCAN single point with band energies (8 atoms, 400 k-points, bands at 172 k-points): 28 s on 4 vCPUs (AMD EPYC).", "Together these used 6.8 vCPU-minutes."]}}